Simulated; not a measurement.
{"formula": "Sm(OH)2Cl", "space_group": "Pnma", "property": "relaxed structure and formation energy", "method": {"name": "r²SCAN", "program": "our DFT code", "known_error": "On compounds of trivalent lanthanides with 4f in the core in our tests, it missed measured volumes by 1.5% and five formation enthalpies by 0.1 eV per atom on average. Its competing phases and elements may have used any of our builds. Put on one zero, their energies agreed within 0.13 meV per atom in nine of ten, but about one magnetic run in fifty ended in another state."}, "notes": ["The hull is built from a list of measured and predicted phases of these elements, in the same method. Most of those were relaxed by a learned potential and then loosely by DFT, which in a few left the potential's cell as it was.", "The formation energy leaves out zero-point energy, which matters with so much hydrogen.", "A label such as O1 counts that element's sites, in the structure's order.", "Sm is calculated as trivalent, with its 4f electrons held in the core, so their moment and levels are left out. Its PAW file is pslibrary's, regenerated with an added f projector that was set by agreement with VASP.", "Holding 4f in the core leaves false steps in formation energy from one lanthanide to the next. In our tests against measurement, and relative to La₂O₃, the sesquioxides in plain r²SCAN are bound too weakly by 0.4 eV for each Pr, 0.25 for Nd and 0.1 for Sm, and too strongly by up to 0.1 for Tb to Er and 0.2 for Tm. Gd's and Lu's, with 4f in the valence, are 0.15 and 0.2 too weak on that scale. The steps are smaller in alloys. The energy above the hull mostly cancels these steps. A frozen 4f shell overstates the lanthanides' contraction. In our r²SCAN tests against measured cells, insulators' volumes were typically 2% too large with Pr or Nd and 1 to 2% too small with Dy to Tm, against 0.5% too large with Y, La or Lu. Sm's empty 4f level may really lie below the conduction band, and narrow the gap.", "The gap in r²SCAN is usually too narrow, unless a real 4f level lies inside it."], "values": {"formation_energy_eV_per_atom": -2.297, "energy_above_hull_meV_per_atom": 0, "band_gap_eV": 5.23, "gap_is_direct": true, "least_direct_gap_eV": 5.23, "density_g_per_cm3": 4.91, "volume_Å3_per_atom": 12.4, "magnetic_order_without_4f_moments": "none", "dimensions_of_bonding": 3, "is_polar": false, "nearest_neighbours_Å": {"O–H": 0.97, "Sm–O": 2.38, "H–Cl": 2.49}, "neighbours": {"Sm": "6 O (1 at 2.38, 3 at 2.42 and 2 at 2.45 Å) and 3 Cl (2 at 2.92 and 1 at 3.50 Å) [1 more Cl at 4.14 Å]", "O1": "1 H at 0.97 Å and 3 Sm at 2.42 Å", "O2": "1 H at 0.97 Å and 3 Sm (1 at 2.38 and 2 at 2.45 Å)", "H1": "1 O at 0.97 Å, facing 1 Cl at 2.50 Å (O–H···Cl 173°)", "H2": "1 O at 0.97 Å, facing 2 Cl at 2.49 Å (O–H···Cl 130°)", "Cl": "3 H (2 at 2.49 and 1 at 2.50 Å) (bonded to other atoms) and 3 Sm (2 at 2.92 and 1 at 3.50 Å, the nearest two 80° apart)"}, "shortest_distances_of_other_pairs_Å": {"Sm–Sm": 3.75}, "lowest_mixture_of_other_formulas": [{"formula": "SmCl3·6H2O", "space_group": "P2/c", "share_of_atoms": 0.407, "formation_energy_eV_per_atom": -1.38, "structure_is_by_analogy": true}, {"formula": "SmOCl", "space_group": "P4/nmm", "share_of_atoms": 0.333, "formation_energy_eV_per_atom": -3.427, "structure_is_from": "the Materials Project"}, {"formula": "Sm(OH)3", "space_group": "P6_3/m", "share_of_atoms": 0.259, "formation_energy_eV_per_atom": -2.095, "structure_is_from": "the Materials Project"}], "energy_above_that_mixture_meV_per_atom": -50}, "measured": ["Measured at an unlisted temperature: a = 12.601 Å, b = 3.771 Å and c = 6.274 Å (Jouve et al., Acta Crystallographica C, 2001; COD 2012446). The relaxed volume is 0.2% smaller. In the measured cell, the relaxed fractional coordinates put every atom within 0.10 Å of its measured place.", "Measured on SmCl(OH)2 (P21/m): density 4.93 g/cm³ (single crystal, X-ray density, X-ray diffraction).", "Measured: volume 12.42 Å³/atom (296 K, diffraction)."], "structure": {"cell": {"a": 12.663, "b": 3.752, "c": 6.263}, "sites": [["Sm", "4c", 0.0609, 0.25, 0.2483], ["O", "4c", 0.0444, 0.25, 0.6332], ["O", "4c", 0.4184, 0.25, 0.5003], ["H", "4c", 0.1136, 0.25, 0.6988], ["H", "4c", 0.3475, 0.25, 0.4432], ["Cl", "4c", 0.2809, 0.25, 0.9092]], "relaxed_in": "r²SCAN", "before_relaxation": {"source": "a measured one from the Crystallography Open Database", "space_group": "Pnma", "cell": {"a": 12.601, "b": 3.771, "c": 6.274}, "sites": [["Sm", "4c", 0.061, 0.25, 0.2483], ["O", "4c", 0.0437, 0.25, 0.634], ["O", "4c", 0.4187, 0.25, 0.5018], ["H", "4c", 0.108, 0.25, 0.689], ["H", "4c", 0.354, 0.25, 0.443], ["Cl", "4c", 0.2809, 0.25, 0.9122]]}}, "notes_on_the_results": {"notes": ["DFT reaches this structure both by itself and after a learned potential has taken the relaxation's first steps. No distortion of lower symmetry was looked for, except any that an order of spins or orbitals brings, so the crystal may be unstable against one.", "Through its 6 O and 3 Cl, Sm shares faces with 2 Sm, edges with 4 Sm, and corners with 4 Sm.", "The strongest bonds, judged by their lengths, form a three-dimensional network, which would be layers without the Sm–Cl bonds of 3.50 Å or more.", "The formation energy is relative to rhombohedral Sm, O₂ molecules, H₂ molecules and Cl₂ molecules.", "Another structure of this formula, one built by analogy with a form of GdO₂H₂Cl, in space group P2_1/m, lies 4 meV per atom below the crystal, which counts as a tie, and has nearly the same volume.", "The relaxed crystal is itself among the listed phases, one from the Materials Project, and the Materials Project or the COD lists a sample in its space group.", "No moments survive from a start with parallel spins.", "The band gap is direct, at Γ."]}, "run_times": {"relaxation_and_ground_state": ["The learned potential PET-OMat, first guess at the structure, which DFT may not use (24 atoms): 14 s on 4 vCPUs (AMD EPYC).", "Our DFT code, r²SCAN single point, 2 runs (24 atoms, 30 k-points, spin-polarised): 14 to 16 s each on 4 vCPUs (AMD EPYC).", "Our DFT code, r²SCAN relaxation, 2 runs (24 atoms): 10 s (150 k-points, 2 steps) and 20 s (30 k-points, 9 steps) on 16 vCPUs.", "Our DFT code, r²SCAN relaxation, 2 runs (24 atoms, 24 k-points): 15 s (6 steps) and 15 s (5 steps) on 4 vCPUs (AMD EPYC).", "Our DFT code, r²SCAN single point with band energies (24 atoms, 30 k-points, bands at 66 k-points): 8 s on 16 vCPUs (AMD EPYC).", "Our DFT code, r²SCAN single point with band energies (24 atoms, 30 k-points, bands at 4 k-points): 8 s on 4 vCPUs (AMD EPYC).", "Together these used 16 vCPU-minutes."]}}